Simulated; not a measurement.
{"formula": "Sr4Au2N", "space_group": "I4/mmm", "property": "relaxed structure and formation energy", "method": {"name": "r²SCAN", "program": "dft", "known_error": "On alloys and other crystals with few anions or none in our tests, it missed measured formation enthalpies by 0.05 eV per atom and volumes by 1.5% on average. Its competing phases and elements may have used any of our builds. Put on one zero, their energies agreed within 0.13 meV per atom in nine of ten, but about one magnetic run in fifty ended in another state."}, "notes": ["A learned potential took the relaxation's first steps, and DFT finished it. No distortion of lower symmetry was looked for, except any that an order of spins or orbitals brings, so the crystal may be unstable against one.", "The values with spin–orbit coupling rest on a further run, with no atom moved. All the others leave it out.", "The hull is built from a list of measured and predicted phases of these elements, in the same method. Most of those were relaxed by a learned potential and then loosely by DFT, which in a few left the potential's cell as it was.", "In our tests the cohesive energies of 22 transition metals missed by 0.4 eV per atom on average, and a compound carries its elements' errors in proportion.", "The states at the Fermi level are averaged over about 0.1 eV.", "A label such as Sr1 counts that element's sites, in the structure's order.", "The formation energy is relative to fcc Sr (ferromagnetic in r²SCAN, unlike the real metal; the moments lower that metal by about 8 meV per Sr atom), fcc Au and N₂ molecules.", "Our list of phases has no other structure of this formula, so none was compared."], "structure": {"cell": {"a": 5.101, "c": 15.848}, "sites": [["Sr", "4c", 0, 0.5, 0], ["Sr", "4e", 0, 0, 0.1659], ["Au", "4e", 0, 0, 0.3662], ["N", "2a", 0, 0, 0]], "relaxed_in": "r²SCAN", "before_relaxation": {"source": "a calculated one from the Alexandria database", "space_group": "I4/mmm", "cell": {"a": 5.144, "c": 16.02}, "sites": [["Sr", "4c", 0, 0.5, 0], ["Sr", "4e", 0, 0, 0.1653], ["Au", "4e", 0, 0, 0.3663], ["N", "2a", 0, 0, 0]]}}, "values": {"formation_energy_eV_per_atom": -0.69, "energy_above_hull_meV_per_atom": 72, "cohesive_energy_eV_per_atom": 3.38, "band_gap_eV": 0.0, "states_at_fermi_level_per_eV_per_atom": 0.42, "unenhanced_sommerfeld_coefficient_mJ_per_K2_per_mol_of_atoms": 1.0, "density_g_per_cm3": 6.11, "volume_Å3_per_atom": 29.45, "magnetic_order": "none", "formation_energy_with_spin_orbit_eV_per_atom": -0.686, "band_gap_with_spin_orbit_eV": 0.0, "states_at_fermi_level_with_spin_orbit_per_eV_per_atom": 0.47, "dimensions_of_bonding": 3, "is_polar": false, "nearest_neighbours_Å": {"Sr–N": 2.55, "Sr–Au": 3.18}, "neighbours": {"Sr1": "2 N at 2.55 Å (180° apart) and 4 Au at 3.32 Å", "Sr2": "1 N at 2.63 Å and 5 Au (1 at 3.18 and 4 at 3.64 Å)", "Au": "9 Sr (1 at 3.18, 4 at 3.32 and 4 at 3.64 Å)", "N": "6 Sr (4 at 2.55 and 2 at 2.63 Å) [NSr₆ octahedron]"}, "shortest_distances_of_other_pairs_Å": {"Sr–Sr": 3.61}, "lowest_mixture_of_other_formulas": [{"formula": "SrAu", "space_group": "P2_1/m", "share_of_atoms": 0.571, "formation_energy_eV_per_atom": -0.822, "structure_is_from": "the Materials Project"}, {"formula": "Sr2N", "space_group": "R-3m", "share_of_atoms": 0.429, "formation_energy_eV_per_atom": -0.683, "structure_is_from": "the Materials Project"}], "energy_above_that_mixture_meV_per_atom": 72}, "notes_on_the_results": {"notes": ["No moments survive from a start with parallel spins."]}, "run_times": {"relaxation_and_ground_state": ["The learned potential PET-MAD, first guess at the structure, which DFT may not use (7 atoms): 13 s on 4 vCPUs (AMD EPYC).", "r²SCAN single point, 4 runs (7 atoms): from 6 s (147 k-points, light settings) to 9 s (400 k-points) on 4 vCPUs (AMD EPYC), summing to 32 s.", "r²SCAN relaxation (7 atoms, 243 k-points, 4 steps): 14 s on 4 vCPUs (AMD EPYC).", "r²SCAN single point with band energies (7 atoms, 243 k-points, bands at 111 k-points): 13 s on 4 vCPUs (AMD EPYC).", "r²SCAN single point with density of states (7 atoms, 147 k-points, 1,176-point k-mesh for the density of states): 20 s on 4 vCPUs (AMD EPYC).", "r²SCAN+SOC single point with density of states (7 atoms, 147 k-points, 1,176-point k-mesh for the density of states): 19 s on 16 vCPUs (AMD EPYC).", "Together these used 11 vCPU-minutes."]}}